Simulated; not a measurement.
{"formula": "BaSr2Al5", "space_group": "P6_3/mmc", "property": "relaxed structure and formation energy", "method": {"name": "r²SCAN", "program": "dft", "known_error": "On alloys and other crystals with few anions or none in our tests, it missed measured formation enthalpies by 0.05 eV per atom and volumes by 1.5% on average. Its competing phases and elements may have used any of our builds. Put on one zero, their energies agreed within 0.13 meV per atom in nine of ten, but about one magnetic run in fifty ended in another state."}, "notes": ["A learned potential took the relaxation's first steps, and DFT finished it. No distortion of lower symmetry was looked for, except any that an order of spins or orbitals brings, so the crystal may be unstable against one.", "The hull is built from a list of measured and predicted phases of these elements, in the same method. Most of those were relaxed by a learned potential and then loosely by DFT, which in a few left the potential's cell as it was.", "The states at the Fermi level are averaged over about 0.1 eV.", "A label such as Al1 counts that element's sites, in the structure's order.", "The formation energy is relative to bcc Ba, fcc Sr (ferromagnetic in r²SCAN, unlike the real metal; the moments lower that metal by about 8 meV per Sr atom) and fcc Al.", "Our list of phases has no other structure of this formula, so none was compared."], "values": {"formation_energy_eV_per_atom": -0.311, "energy_above_hull_meV_per_atom": 0, "cohesive_energy_eV_per_atom": 3.26, "band_gap_eV": 0.0, "states_at_fermi_level_per_eV_per_atom": 0.39, "unenhanced_sommerfeld_coefficient_mJ_per_K2_per_mol_of_atoms": 0.91, "density_g_per_cm3": 3.41, "volume_Å3_per_atom": 27.25, "magnetic_order": "none", "dimensions_of_bonding": 3, "is_polar": false, "nearest_neighbours_Å": {"Al–Al": 2.72, "Sr–Al": 3.41, "Ba–Al": 3.74}, "neighbours": {"Ba": "12 Al (6 at 3.74 and 6 at 3.98 Å) and 6 Sr at 3.86 Å", "Sr": "10 Al (4 at 3.41 and 6 at 3.45 Å), 1 Sr at 3.58 Å and 3 Ba at 3.86 Å", "Al1": "3 Al at 2.72 Å, 4 Sr at 3.41 Å and 3 Ba at 3.74 Å", "Al2": "6 Al (2 at 2.72, 2 at 2.83 and 2 at 3.06 Å), 4 Sr at 3.45 Å and 2 Ba at 3.98 Å [icosahedron]"}, "lowest_mixture_of_other_formulas": [{"formula": "BaSr4Al9", "space_group": "R-3m", "share_of_atoms": 0.673, "formation_energy_eV_per_atom": -0.304, "structure_is_from": "OQMD"}, {"formula": "Ba7Al10", "space_group": "R-3m", "share_of_atoms": 0.187, "formation_energy_eV_per_atom": -0.299, "structure_is_from": "the Materials Project"}, {"formula": "Sr7Al10", "space_group": "R-3m", "share_of_atoms": 0.14, "formation_energy_eV_per_atom": -0.29, "structure_is_by_analogy": true}], "energy_above_that_mixture_meV_per_atom": -10}, "structure": {"cell": {"a": 5.884, "c": 14.542}, "sites": [["Ba", "2a", 0, 0, 0], ["Sr", "4f", "1/3", "2/3", 0.1267], ["Al", "4f", "1/3", "2/3", 0.6081], ["Al", "6h", 0.8398, 0.6796, 0.25]], "relaxed_in": "r²SCAN", "before_relaxation": {"source": "a calculated one, made by putting other elements into a structure from the Materials Project or the Crystallography Open Database and relaxing it with the learned potential PET-OMat", "space_group": "P6_3/mmc", "cell": {"a": 5.919, "c": 14.45}, "sites": [["Ba", "2a", 0, 0, 0], ["Sr", "4f", "1/3", "2/3", 0.1268], ["Al", "4f", "1/3", "2/3", 0.6079], ["Al", "6h", 0.8406, 0.6812, 0.25]]}}, "notes_on_the_results": {"notes": ["No moments survive from a start with parallel spins."]}, "run_times": {"relaxation_and_ground_state": ["The learned potential PET-MAD, first guess at the structure, which DFT may not use (16 atoms): 12 s on 4 vCPUs (Intel Xeon).", "r²SCAN single point, 3 runs (16 atoms): from 9 s (108 k-points, light settings) to 19 s (32 k-points, spin-polarised) on 4 vCPUs (AMD EPYC), summing to 43 s.", "r²SCAN single point (16 atoms, 324 k-points): 8 s on 16 vCPUs (AMD EPYC).", "r²SCAN relaxation (16 atoms, 147 k-points, 4 steps): 10 s on 16 vCPUs (AMD EPYC).", "r²SCAN single point with band energies (16 atoms, 147 k-points, bands at 72 k-points): 15 s on 16 vCPUs (AMD EPYC).", "Together these used 12 vCPU-minutes."]}}